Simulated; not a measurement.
{"formula": "Ni2IrSe6", "space_group": "C2/m", "property": "plasma frequency and Fermi velocity", "method": {"name": "r²SCAN+rVV10", "program": "The DFT code and BoltzTraP2 26.3.1", "known_error": "In our tests on 28 metals, its plasma frequencies missed the measured ones by 13% in the median and were mostly too high, most of all in the magnets Fe and FeSn, at 1.7 and 2.6 times the measured."}, "notes": ["BoltzTraP2 interpolated the bands from 988 irreducible k-points. The sums over the Fermi surface are at 300 K, without spin–orbit coupling. The plasma frequency is Drude's, unscreened. All electrons are taken to have one mean free path λ, which isn't calculated. Correlations that make electrons heavier are left out."], "values": {"plasma_frequency_eV": 3.04, "rms_fermi_velocity_1e5_m_per_s": 5.21, "resistivity_times_mean_free_path_1e-16_ohm_m2": 30.1, "lowest_plasma_frequency_eV": 2.43, "highest_plasma_frequency_eV": 3.36, "resistivity_times_mean_free_path_along_best_axis_1e-16_ohm_m2": 25.3, "resistivity_times_mean_free_path_along_worst_axis_1e-16_ohm_m2": 44.5}, "structure": {"cell": {"a": 11.843, "b": 3.608, "c": 7.94, "beta": 96.64}, "sites": [["Ni", "4i", 0.3294, 0, 0.6659], ["Ir", "2a", 0, 0, 0], ["Se", "4i", 0.1429, 0, 0.52], ["Se", "4i", 0.197, 0, 0.1419], ["Se", "4i", 0.4765, 0, 0.2052]], "relaxed_in": "r²SCAN+rVV10", "starting_structure": "a calculated one from the Alexandria database"}, "ground_state": {"method": "r²SCAN+rVV10", "program": "dft", "energy_above_hull_meV_per_atom": 21, "magnetic_order": "none"}, "notes_on_the_results": {"notes": ["The plasma frequency is 3.36 eV along b, 3.23 at 26° from the normal to the ab plane and 2.43 at 6° from [10−1], with a root mean square of 3.04. On their own k-mesh, these sums have 0.24 states per eV and atom at the Fermi level.", "The resistivity times λ is 25.3 × 10⁻¹⁶ Ω m² along b, 26.5 at 23° from the normal to the ab plane and 44.5 at 9° from [10−1], with a harmonic mean of 30.1."]}, "run_times": {"this_property": ["r²SCAN+rVV10 single point with band energies, 5 runs (9 atoms, 288 k-points): from 12 s (bands at 137 k-points) to 27 s (bands at 988 k-points) on 16 vCPUs (AMD EPYC), summing to 91 s.", "BoltzTraP2, band interpolation and Boltzmann transport, 3 runs (9 atoms, 6 bands): from 4 s (137 irreducible k-points) to 10 s (988 irreducible k-points) on 4 vCPUs (AMD EPYC), summing to 19 s.", "Together these used 26 vCPU-minutes."]}}